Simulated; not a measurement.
{"formula": "Sr3GeO", "space_group": "Pnma", "property": "spin–orbit splittings at the band edges", "method": {"name": "r²SCAN with spin–orbit coupling", "program": "dft", "known_error": "In our tests on 11 semiconductors with no atom heavier than tellurium, r²SCAN's split-off energies were typically 5% under the measured ones (in Carrier and Wei, arXiv:cond-mat/0403409), while its gaps are usually too narrow, and its spin splittings have had only one test against measurement (Sakano et al., arXiv:1205.3005)."}, "notes": ["The bands, and so the gap, were made self-consistent with spin–orbit coupling, with no atom moved.", "The crystal has an inversion, which with time reversal keeps every level twofold, so no band's spins are split."], "caution": "The crystal's structure or ground state is in some doubt; see the notes after the results.", "values": {"r²SCAN_gap_without_the_coupling_eV": 0.56, "r²SCAN_gap_with_the_coupling_eV": 0.53, "valence_top_at": "Γ", "conduction_bottom_at": "Γ", "valence_split_off_energy_eV": 0.14, "valence_spin_splitting_meV": 0, "valence_spin_splitting_coefficient_α_eV_Å": 0, "conduction_spin_splitting_meV": 0, "conduction_spin_splitting_coefficient_α_eV_Å": 0}, "structure": {"cell": {"a": 7.109, "b": 10.06, "c": 7.109}, "sites": [["Sr", "4c", 0.0073, 0.25, 0.0575], ["Sr", "8d", 0.2234, 0.0297, 0.7231], ["Ge", "4c", 0.4805, 0.25, -0.0046], ["O", "4a", 0, 0, 0]], "relaxed_in": "r²SCAN+rVV10", "starting_structure": "a measured one from the Crystallography Open Database"}, "ground_state": {"method": "r²SCAN+rVV10", "program": "dft", "energy_above_hull_meV_per_atom": 0, "magnetic_order": "none"}, "notes_on_the_results": {"notes": ["Without the coupling, the valence edge at Γ has three levels within 50 meV. With it, the second pair of levels there lies 27 meV lower than the first, and the third 155 meV lower. That fits one threefold level which the crystal field has split, with a split-off energy of 137 meV, though the levels' orbitals weren't examined.", "Without the coupling, the conduction edge isn't a threefold level that lies clear of the other bands, so it gets no split-off energy.", "The remaining notes are on the crystal's structure and ground state.", "At its size, the gap in r²SCAN+rVV10 is typically 20 to 40% too narrow, by our tests, and can be under half the real one."]}, "run_times": {"this_property": ["r²SCAN single point, 2 runs (20 atoms): 13 s (24 k-points) and 30 s (72 k-points) on 4 vCPUs (AMD EPYC).", "r²SCAN single point with band energies (20 atoms, 54 k-points, bands at 74 k-points): 43 s on 16 vCPUs (Intel Xeon).", "r²SCAN single point with band energies (20 atoms, 54 k-points, bands at 5 k-points): 26 s on 4 vCPUs (AMD EPYC).", "r²SCAN+SOC single point with band energies (20 atoms, 36 k-points, with a search for the band edges): 13 min on 16 vCPUs (AMD EPYC).", "Together these used 3.8 vCPU-hours."]}}